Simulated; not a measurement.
{"formula": "La6PdAg5", "space_group": "Cmmm", "property": "relaxed structure and formation energy", "method": {"name": "r²SCAN", "program": "dft", "known_error": "On alloys and other crystals with few anions or none in our tests, it missed measured formation enthalpies by 0.05 eV per atom and volumes by 1.5% on average. Its competing phases and elements may have used any of our builds. Put on one zero, their energies agreed within 0.13 meV per atom in nine of ten, but about one magnetic run in fifty ended in another state."}, "notes": ["A learned potential took the relaxation's first steps, and DFT finished it. No distortion of lower symmetry was looked for, except any that an order of spins or orbitals brings, so the crystal may be unstable against one.", "The hull is built from a list of measured and predicted phases of these elements, in the same method. Most of those were relaxed by a learned potential and then loosely by DFT, which in a few left the potential's cell as it was.", "In our tests the cohesive energies of 22 transition metals missed by 0.4 eV per atom on average, and a compound carries its elements' errors in proportion.", "The states at the Fermi level are averaged over about 0.1 eV.", "A label such as La1 counts that element's sites, in the structure's order.", "The formation energy is relative to double hcp La, fcc Pd (ferromagnetic in r²SCAN, unlike the real metal; the moments lower that metal by about 10 meV per Pd atom) and fcc Ag.", "Our list of phases has no other structure of this formula, so none was compared."], "values": {"formation_energy_eV_per_atom": -0.343, "energy_above_hull_meV_per_atom": 21, "cohesive_energy_eV_per_atom": 3.85, "band_gap_eV": 0.0, "states_at_fermi_level_per_eV_per_atom": 0.81, "unenhanced_sommerfeld_coefficient_mJ_per_K2_per_mol_of_atoms": 1.9, "density_g_per_cm3": 7.51, "volume_Å3_per_atom": 27.24, "magnetic_order": "none", "dimensions_of_bonding": 3, "is_polar": false, "nearest_neighbours_Å": {"La–Pd": 3.19, "La–Ag": 3.22}, "neighbours": {"La1": "2 Pd at 3.23 Å, 6 Ag (2 at 3.33 and 4 at 3.38 Å) and 6 La (1 at 3.63, 4 at 3.72 and 1 at 3.96 Å)", "La2": "1 Pd at 3.19 Å, 7 Ag at 3.22 to 3.34 Å and 6 La at 3.72 to 3.94 Å", "Pd": "8 La (4 at 3.19 and 4 at 3.23 Å) [cube]", "Ag1": "8 La (4 at 3.22 and 4 at 3.33 Å)", "Ag2": "8 La (2 at 3.22, 4 at 3.27 and 2 at 3.38 Å) and 4 Ag (2 at 3.56 and 2 at 3.80 Å)", "Ag3": "8 La (4 at 3.30, 2 at 3.34 and 2 at 3.38 Å) and 6 Ag (2 at 3.71, 2 at 3.80 and 2 at 3.83 Å)"}, "shortest_distances_of_other_pairs_Å": {"Pd–Ag": 3.8}, "lowest_mixture_of_other_formulas": [{"formula": "LaAg", "space_group": "Pnma", "share_of_atoms": 0.833, "formation_energy_eV_per_atom": -0.268, "structure_is_by_analogy": true}, {"formula": "LaPd", "space_group": "Cmcm", "share_of_atoms": 0.167, "formation_energy_eV_per_atom": -0.844, "structure_is_from": "the Materials Project"}], "energy_above_that_mixture_meV_per_atom": 21}, "structure": {"cell": {"a": 5.35, "b": 16.097, "c": 7.591}, "sites": [["La", "4k", 0, 0, 0.2391], ["La", "8n", 0, 0.3398, 0.2463], ["Pd", "2b", 0.5, 0, 0], ["Ag", "2c", 0.5, 0, 0.5], ["Ag", "4i", 0, 0.1768, 0], ["Ag", "4j", 0, 0.17, 0.5]], "relaxed_in": "r²SCAN", "before_relaxation": {"source": "a calculated one from the Alexandria database", "space_group": "Cmmm", "cell": {"a": 5.375, "b": 16.131, "c": 7.586}, "sites": [["La", "4k", 0, 0, 0.2383], ["La", "8n", 0, 0.3403, 0.2455], ["Pd", "2b", 0.5, 0, 0], ["Ag", "2c", 0.5, 0, 0.5], ["Ag", "4i", 0, 0.1767, 0], ["Ag", "4j", 0, 0.17, 0.5]]}}, "notes_on_the_results": {"notes": ["No lower state came from starting with parallel or opposed spins."]}, "run_times": {"relaxation_and_ground_state": ["The learned potential PET-MAD, first guess at the structure, which DFT may not use (12 atoms): 10 s on 4 vCPUs (AMD EPYC).", "r²SCAN single point, 9 runs (12 atoms): from 16 s (120 k-points, light settings) to 51 s (120 k-points, spin-polarised, light settings) on 4 vCPUs (AMD EPYC), summing to 4.8 min.", "r²SCAN single point, 4 runs: from 15 s (12 atoms, 270 k-points) to 32 s (24 atoms, 80 k-points, spin-polarised, light settings) on 16 vCPUs (AMD EPYC), summing to 90 s.", "r²SCAN relaxation (12 atoms, 144 k-points, 4 steps): 11 s on 16 vCPUs (AMD EPYC).", "r²SCAN single point with band energies (12 atoms, 144 k-points, bands at 116 k-points): 30 s on 16 vCPUs (Intel Xeon).", "Together these used 55 vCPU-minutes."]}}